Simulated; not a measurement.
{"formula": "K4PuF10", "space_group": "C2/m", "property": "electric field gradients and quadrupole couplings", "method": {"name": "r²SCAN+U (U = 1 eV on Pu)", "program": "dft", "known_error": "In our tests on 74 crystals, none a known magnet or with a U, 83 quadrupole couplings lay typically 10% from the measured ones, but small ones can be far off, and in four salts with nearly degenerate d orbitals Fe's Mössbauer splittings were mostly 1.6 to 3 times too large."}, "notes": ["The gradients are for atoms at rest. Vzz is the tensor's principal value of largest size. A coupling is the size of eQVzz/h, for the isotope's tabulated quadrupole moment Q (Stone, IAEA, INDC(NDS)-0833, 2021). A site's number counts its element's sites in the structure's order.", "Spin–orbit coupling is left out, which can move the gradients at and beside Pu. In our tests it moved some heavy elements' by next to nothing, and Bi's in Bi₂Se₃ by over half.", "The gradients are those of the magnetic state, whose order, uneven filling of the orbitals or slight distortion can give a site a gradient or an asymmetry that the structure's symmetry forbids. Where it makes a site's atoms differ, the largest is given. An NQR line leaves out the hyperfine field of that order, which would split it.", "The remaining notes are on the crystal's structure and ground state.", "With spin–orbit coupling a gap in r²SCAN+U is usually too narrow, so it needn't be nearer the real one than the gap without.", "r²SCAN+U can choose the wrong magnetic order, or give one to a crystal that really has none."], "caution": "Some of these results are doubtful; see the notes after them.", "structure": {"cell": {"a": 13.288, "b": 5.767, "c": 9.312, "beta": 133.07}, "sites": [["K", "4i", 0.2185, 0, 0.8303], ["K", "4i", 0.3919, 0, 0.5912], ["Pu", "2a", 0, 0, 0], ["F", "4h", 0, 0.1738, 0.5], ["F", "8j", 0.0801, 0.2185, 0.9075], ["F", "8j", 0.1668, 0.2152, 0.2485]], "relaxed_in": "r²SCAN+U (U = 1 eV on Pu)", "starting_structure": "a calculated one from the Alexandria database"}, "values": {"sites": {"K1": {"Vzz_1e21_V_per_m2": -2.13, "asymmetry": 0.02, "Vzz_axis": "at 38° to its shortest bond (to F)", "isotope": "39K", "quadrupole_coupling_size_MHz": 3.11, "highest_NQR_line_MHz": 1.56}, "K2": {"Vzz_1e21_V_per_m2": 1.5, "asymmetry": 0.34, "Vzz_axis": "at 50° to its shortest bond (to F)", "isotope": "39K", "quadrupole_coupling_size_MHz": 2.19, "highest_NQR_line_MHz": 1.12}, "Pu": {"Vzz_1e21_V_per_m2": null}, "F1": {"Vzz_1e21_V_per_m2": 26.6, "asymmetry": 0.02}, "F2": {"Vzz_1e21_V_per_m2": 8.5, "asymmetry": 0.09}, "F3": {"Vzz_1e21_V_per_m2": 8.42, "asymmetry": 0.08}}}, "ground_state": {"method": "r²SCAN+U", "program": "dft", "energy_above_hull_meV_per_atom": 19, "magnetic_order": "antiferromagnetic", "kind_of_order_is_decided_in_this_method": false}, "notes_on_the_results": {"notes": ["In 10²¹ V/m², Vzz comes out as −2.51 (asymmetry 0.84) at Pu. That isn't given as a value, since the f shell may be partly filled, and this calculation can't be relied on for which of its orbitals are filled.", "Where the asymmetry is near 1, Vzz's sign and axis say little.", "The remaining notes are on the crystal's structure and ground state.", "The crystal's relaxation began in space group I4/m with 15 atoms in the primitive cell, and didn't keep that symmetry.", "The ground state's moments on plutonium are the spins alone, without the orbital moments that spin–orbit coupling brings. The real moments on plutonium, and their order, may be quite different, or they may vanish.", "Against the structure on which the magnetic orders were first compared, the lowest one's relaxation strains the crystal by up to 2.9% and shifts atoms by up to 0.43 Å.", "The electrons with a U may settle in several states, and this is the lowest that a search found in this cell."]}, "run_times": {"this_property": ["r²SCAN+U single point with electric field gradients (30 atoms, 96 k-points, spin-polarised): 32 s on 16 vCPUs (AMD EPYC)."]}}